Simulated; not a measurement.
{"formula": "MoCo3", "space_group": "P6_3/mmc", "property": "surface energy and work function", "of": {"face": "(1 0 -1 0)", "termination": "2 Co, with MoCo at 0.73 Å beneath it as cut"}, "method": {"name": "r²SCAN on a slab", "program": "dft", "known_error": "In our r²SCAN tests on four faces of Fe and Ni, work functions were 0.25 to 1.0 eV too low, and Fe's mean surface energy matched measurement; other magnets' are untested."}, "notes": ["The slab was started in the crystal's magnetic order, and no other was tried at the face.", "The surface stress is rough: in our test on one face of a metal, it went from 0.8 to 1.9 N/m with the mesh and the thickness.", "The moments are sizes, for each element's outermost atoms, however deep those lie. Each is within a sphere whose radius is about 0.4 of its atom's shortest bond, so a change in that bond at the face changes the value by that alone.", "The cut breaks 37.8 Co–Co (2.46 to 2.50 Å) and 18.9 Mo–Co (2.54 Å) bonds per nm², for the two new faces together.", "The slab is bare and stoichiometric. A learned potential (PET-OMat) chose its cut and starting positions, from which r²SCAN relaxed it. A reconstruction may have been missed, and no other thickness was tried.", "The remaining notes are on the crystal's structure and ground state.", "r²SCAN puts the magnetic metals Cr, Fe and Co too low in energy beside many of their compounds, so one that has been made can seem unstable, most of all where that element is among its competing phases.", "A non-collinear magnetic order, of which none was calculated, may be lower.", "r²SCAN can give a metal moments that are too large, or that the real one lacks, and can choose the wrong order."], "caution": "The crystal's structure or ground state is in some doubt; see the notes after the results.", "structure": {"cell": {"a": 5.076, "c": 4.132}, "sites": [["Mo", "2c", "1/3", "2/3", 0.25], ["Co", "6h", 0.8374, 0.6748, 0.25]], "relaxed_in": "r²SCAN", "starting_structure": "a measured one from the Crystallography Open Database", "slab": {"atoms": 32, "thickness_A": 17.4, "surface_cell": {"a": 4.13, "b": 5.12, "gamma": 90.0}}}, "values": {"surface_energy_J_per_m2": 2.59, "work_function_eV": 4.69, "tensile_surface_stress_averaged_over_directions_N_per_m": 2.0, "outer_atoms_move_out_from_slab_middle_A": {"Co": -0.02}, "moment_within_spheres_of_topmost_atoms_μB": {"Co": 1.74}, "their_moment_within_spheres_in_the_crystal_μB": {"Co": 1.27}}, "ground_state": {"method": "r²SCAN", "program": "dft", "energy_above_hull_meV_per_atom": 102, "magnetic_order": "antiferromagnetic"}, "notes_on_the_results": {"notes": ["The remaining notes are on the crystal's structure and ground state.", "In its magnetic order, a distortion strains the crystal by up to 0.9% and shifts atoms by up to 0.01 Å, which is averaged out in the structure that is given."]}, "run_times": {"this_property": ["The learned potential PET-OMat, first guess at the structure, which DFT may not use (16 atoms): 11 s on 4 vCPUs (AMD EPYC).", "The learned potential PET-OMat, screening and relaxations of candidate slabs, 3 runs (at most 96 atoms): from 27 s (1 face) to 2.7 min (9 faces) on 16 vCPUs, summing to 3.6 min.", "r²SCAN relaxation in a fixed cell, 4 runs (spin-polarised, cell with vacuum): from 6.5 min (48 atoms, 40 k-points, 4 steps) to 33 min (64 atoms, 24 k-points, 7 steps) on 16 vCPUs, summing to 77 min.", "r²SCAN single point, 5 runs (spin-polarised): from 72 s (16 atoms, 1,232 k-points) to 10 min (48 atoms, 77 k-points, cell with vacuum) on 16 vCPUs, summing to 21 min.", "r²SCAN single point, 2 runs (64 atoms, 54 k-points, spin-polarised, cell with vacuum): 16 to 17 min each on 32 vCPUs (AMD EPYC).", "Together these used 45 vCPU-hours.", "These runs were for 4 cuts of its faces together."]}}